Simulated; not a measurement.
{"formula": "PaHTe2", "space_group": "R3m", "property": "relaxed structure and formation energy", "method": {"name": "r²SCAN+rVV10", "program": "dft", "known_error": "On compounds of Pa to Cm in our tests, with or without rVV10, it missed over 50 measured formation enthalpies by 0.07 to 0.08 eV per atom and 147 volumes by 2.2% on average. Its competing phases and elements may have used any of our builds. Put on one zero, their energies agreed within 0.13 meV per atom in nine of ten, but about one magnetic run in fifty ended in another state."}, "notes": ["A learned potential took the relaxation's first steps, and DFT finished it. No distortion of lower symmetry was looked for, except any that an order of spins or orbitals brings, so the crystal may be unstable against one.", "The values with spin–orbit coupling rest on a further run, with no atom moved. All the others leave it out. With Pa to Cm we haven't tested the coupling's effect on the formation energy against measurement, and it can differ much between functionals and between programs.", "The hull is built from a list of measured and predicted phases of these elements, in the same method. Most of those were relaxed by a learned potential and then loosely by DFT, which in a few left the potential's cell as it was.", "In our tests the cohesive energies of Th to Cm missed by up to 1 eV per atom.", "The formation energy leaves out zero-point energy, which matters with so much hydrogen.", "A label such as Te1 counts that element's sites, in the structure's order.", "Our list of phases has no other structure of this formula, so none was compared.", "Few compounds of Pa have been made, so a missing competing phase is likelier than usual.", "Protactinium has no stable isotope, so this crystal is radioactive.", "Without spin–orbit coupling, a narrow gap in r²SCAN+rVV10 of a compound of Sb, Te, Hg or Tl can be too wide as well as too narrow.", "With spin–orbit coupling a gap in r²SCAN+rVV10 is usually too narrow, so it needn't be nearer the real one than the gap without."], "structure": {"cell": {"a": 4.005, "c": 21.947}, "sites": [["Pa", "3a", 0, 0, 0], ["H", "3a", 0, 0, 0.3332], ["Te", "3a", 0, 0, 0.5751], ["Te", "3a", 0, 0, 0.758]], "relaxed_in": "r²SCAN+rVV10", "before_relaxation": {"source": "a calculated one from the Alexandria database", "space_group": "R3m", "cell": {"a": 4.018, "c": 22.478}, "sites": [["Pa", "3a", 0, 0, 0], ["H", "3a", 0, 0, 0.3332], ["Te", "3a", 0, 0, 0.5772], ["Te", "3a", 0, 0, 0.7561]]}}, "values": {"formation_energy_eV_per_atom": -0.92, "energy_above_hull_meV_per_atom": 0, "cohesive_energy_eV_per_atom": 4.47, "band_gap_eV": 0.99, "gap_is_direct": false, "least_direct_gap_eV": 1.29, "density_g_per_cm3": 7.96, "volume_Å3_per_atom": 25.41, "magnetic_order": "none", "formation_energy_with_spin_orbit_eV_per_atom": -0.948, "band_gap_with_spin_orbit_eV": 0.82, "least_direct_gap_with_spin_orbit_eV": 1.07, "dimensions_of_bonding": 2, "is_polar": true, "nearest_neighbours_Å": {"Pa–H": 2.31, "Pa–Te": 3.06}, "neighbours": {"Pa": "3 H at 2.31 Å and 6 Te at 3.06 Å", "H": "3 Pa at 2.31 Å", "Te1": "3 Pa at 3.06 Å", "Te2": "3 Pa at 3.06 Å"}, "lowest_mixture_of_other_formulas": [{"formula": "PaTe3", "space_group": "P2_1/m", "share_of_atoms": 0.5, "formation_energy_eV_per_atom": -0.881, "structure_is_by_analogy": true}, {"formula": "PaH2Te", "space_group": "Pmmn", "share_of_atoms": 0.5, "formation_energy_eV_per_atom": -0.768, "structure_is_by_analogy": true}], "energy_above_that_mixture_meV_per_atom": -95}, "notes_on_the_results": {"notes": ["Through its 3 H and 6 Te, Pa shares faces with 6 Pa.", "The strongest bonds, judged by their lengths, form layers, and the shortest contact between those is Te–Te at 4.03 Å.", "The formation energy is relative to tetragonal Pa, H₂ molecules and trigonal Te.", "The relaxed crystal is itself among the listed phases, one from OQMD.", "No moments survive from a start with parallel spins.", "The band gap is indirect, from a point near k = (0.08, 0.08, 0) to a point near k = (0.33, 0.34, 0.57). The least direct gap lies at a point near k = (0.13, 0.13, 0). Here k is in the reciprocal axes of the conventional cell."]}, "run_times": {"relaxation_and_ground_state": ["The learned potential PET-MAD, first guess at the structure, which DFT may not use (4 atoms): 10 s on 4 vCPUs (Intel Xeon).", "r²SCAN+rVV10 single point, 2 runs (4 atoms): 7 s (64 k-points) and 8 s (100 k-points, spin-polarised) on 4 vCPUs.", "r²SCAN+rVV10 relaxation, 2 runs (4 atoms): 12 s (100 k-points, 7 steps) and 12 s (400 k-points, 3 steps) on 4 vCPUs (AMD EPYC).", "r²SCAN+rVV10 single point with band energies, 3 runs (4 atoms, 108 k-points): from 7 s (bands at 39 k-points) to 13 s (bands at 69 k-points) on 4 vCPUs, summing to 28 s.", "r²SCAN+rVV10+SOC single point with band energies (4 atoms, 64 k-points, bands at 12 k-points): 12 s on 4 vCPUs (Intel Xeon).", "r²SCAN+rVV10+SOC single point with band energies (4 atoms, 64 k-points, with a search for the band edges over many further k-points): 8 s on 16 vCPUs (Intel Xeon).", "Together these used 8.1 vCPU-minutes."]}}